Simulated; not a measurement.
{"material": "amorphous SiO₂/largely crystalline HfO₂ with an oxide layer of 75% B and 25% Zr", "family": "dipole layers between amorphous silica and largely crystalline hafnia", "design": {"dopant": "B", "codopant": "Zr", "share": 25}, "added_cations_1e14_per_cm2": {"B": 5.44, "Zr": 1.81}, "method": "Learned potentials made this structure. NEP89 quenched the two films, and PET-MAD relaxed them, and then, with every mass set to 25 u, melted the middle of the stack at 5000 K, held it at 3200 K for 4.5 ps, cooled it to 1400 K in 9 ps and then to 100 K, and relaxed it. r²SCAN at 500 eV (PAW, Γ point, dipole correction) then relaxed it for up to 12 steps, towards 0.12 eV/Å. Atoms tagged 0 stayed where the potentials put them, and those tagged 2 moved as one body. The undoped stacks' and crystalline oxides' values were calculated beforehand in the DFT code, with the same PAW files. A threshold shift is the vacuum step of a blank, which is the same stack with a layer of HfO₂, less this stack's.", "check_against_measurements": "This method missed its check: for six elements, differences between mean shifts were 0.32 V off, where 0.25 was allowed and predicting no change gives 0.44. That supports a large change's direction, and not its size. The other quantities are unchecked. No measured shift was compared for B. No measured shift was compared for Zr.", "limits": "There is no silicon channel, gate metal or fixed charge, and the layer was put at the interface by hand. The potentials have no explicit long-range electrostatics. PET-MAD's energies favour large dipoles more than r²SCAN's do, so it probably exaggerates differences between layers. The slab's free faces can set its gap. The melt's height is fixed by an assumed volume for each oxide, which the added thickness mostly repeats.", "note": "This is one small glass. Its step scatters from glass to glass by 0.6 to 1.2 V, depending on the layer, so only the mean of many is a prediction. A state's shares are as the DFT code divides it among the atoms, and another division would give other shares.", "zero_of_the_shifts": "The blank only adds HfO₂ to HfO₂, which should shift nothing, yet its vacuum step lies 0.26 ± 0.05 V from that of the stack with no layer, for an unknown cause. So the zero of these shifts is unsure by about that much, and those from the blank were mostly more negative than the measured ones. This layer's mean shift is negative from the blank and positive from the stack with no layer, so the calculation doesn't show which way it moves a threshold.", "threshold_shift_of_all_cells_V": {"mean": -0.006, "standard_error": 0.083, "cells": 126, "mean_from_the_stack_with_no_layer": 0.252}, "r2SCAN": {"vacuum_step_hafnia_less_silica_eV": -1.496, "slab_gap_eV": 4.038, "highest_filled_state_shares": {"O": 0.95, "Si": 0.01, "Hf": 0.02, "Zr": 0.01, "B": 0.01}, "lowest_empty_state_shares": {"O": 0.39, "Si": 0.0, "Hf": 0.61, "Zr": 0.0, "B": 0.0}, "threshold_shift_V": -0.4, "largest_force_left_eV_per_angstrom": 0.075, "dopants": {"B": {"effective_coordination_number": 2.93, "oxygen_bond_angstrom": 1.373, "share_of_its_oxygens_on_Si": 0.53, "share_of_its_oxygens_on_Hf": 0.24}, "Zr": {"effective_coordination_number": 4.87, "oxygen_bond_angstrom": 2.053, "share_of_its_oxygens_on_Si": 0.45, "share_of_its_oxygens_on_Hf": 0.27}}, "Si_O_Si_bridges": 41, "oxygens_on_one_Si": 14, "O_O_bonds": 0}, "structure_from_the_learned_potentials": {"cell_angstrom": [10.5, 10.5, 29.0], "elements": "O O O O Si Si O Si Si Si Si O O Si O O O O Si O O O Si O O O Si Si O Si Si Si Si O O O O Si O O O Si O Si O O O O Si O O O O O O Si Si O Si O O O O O Si O O O O Si O O Hf O O O O O O O O O O O O O O Hf O Hf O Hf O O Hf O O O O O Hf Hf O Hf O O O O O Hf O Hf Hf Hf O Hf O Hf O Hf O O O O O O Hf Hf Hf O Hf O O O Hf Hf Hf O O O O Hf Hf O O Zr B B O O O O B O B B B O Zr O O O O O O", "tags": "111001101011111101001001001001000101011101111011100000110100111010100101112111121122211222112212121121212222222112221212121211122212112121121112111111111111111111111", "positions_angstrom": [[1.65, 3.777, 11.111], [10.194, 7.505, 13.236], [0.646, 5.04, 13.264], [1.158, 9.436, 7.427], [10.282, 9.322, 8.233], [7.426, 6.19, 12.405], [3.607, 2.654, 16.35], [3.871, 9.848, 6.741], [1.034, 3.549, 12.596], [7.702, 5.45, 6.692], [3.848, 0.208, 9.571], [3.865, 7.021, 11.134], [0.835, 6.234, 10.976], [8.919, 8.535, 13.272], [4.8, 8.548, 12.903], [10.051, 2.917, 12.454], [6.388, 6.367, 6.493], [2.461, 0.553, 10.312], [8.786, 3.986, 9.086], [4.925, 8.612, 6.571], [10.29, 4.494, 9.329], [4.45, 1.598, 9.062], [5.206, 7.167, 7.254], [7.52, 2.393, 12.604], [5.641, 7.363, 8.819], [8.546, 9.056, 5.653], [3.577, 7.471, 12.751], [4.771, 2.083, 7.549], [7.656, 3.997, 5.958], [1.168, 4.91, 10.034], [1.164, 9.407, 5.815], [3.706, 4.853, 8.149], [9.131, 0.048, 6.056], [4.721, 5.045, 9.426], [3.899, 6.18, 7.214], [8.158, 3.515, 10.47], [9.299, 10.493, 7.686], [8.748, 2.502, 11.59], [6.176, 0.19, 12.542], [3.573, 6.116, 13.599], [9.624, 7.906, 7.772], [10.14, 10.42, 11.147], [2.239, 5.469, 15.549], [6.543, 1.468, 13.472], [4.808, 9.847, 10.533], [0.422, 7.996, 5.407], [5.147, 2.163, 13.842], [6.344, 6.131, 11.203], [5.132, 6.456, 10.169], [3.931, 3.467, 7.317], [6.352, 2.299, 7.417], [4.395, 0.877, 6.506], [0.125, 0.099, 5.349], [2.744, 9.601, 5.556], [8.655, 9.191, 14.736], [4.901, 3.684, 16.304], [9.46, 7.758, 6.137], [9.186, 9.671, 12.188], [7.792, 2.586, 6.763], [8.871, 6.288, 5.917], [8.907, 5.741, 11.84], [9.273, 1.217, 10.735], [7.59, 7.75, 12.828], [8.246, 1.367, 5.774], [4.832, 9.96, 12.143], [8.867, 2.793, 7.975], [2.019, 2.848, 13.626], [2.251, 5.004, 8.848], [7.91, 5.144, 8.298], [10.392, 6.177, 12.323], [3.472, 9.816, 8.329], [10.453, 9.512, 9.833], [1.918, 2.261, 17.962], [0.398, 5.888, 19.912], [1.459, 9.465, 23.648], [2.099, 0.024, 14.587], [1.89, 8.63, 15.845], [7.117, 5.848, 16.077], [8.061, 4.181, 18.098], [6.701, 5.967, 23.65], [3.155, 9.437, 19.914], [5.226, 4.534, 17.686], [1.773, 7.715, 21.831], [9.516, 9.47, 23.598], [9.513, 5.974, 23.605], [3.171, 7.579, 18.009], [0.339, 2.657, 19.251], [5.554, 0.717, 23.219], [4.304, 4.224, 21.638], [8.146, 5.97, 22.128], [5.603, 5.9, 19.672], [4.535, 7.701, 19.524], [4.303, 0.717, 21.633], [7.029, 4.219, 21.835], [6.96, 6.039, 18.042], [7.028, 0.718, 21.834], [3.116, 6.006, 20.022], [4.259, 5.977, 23.596], [8.326, 5.962, 19.941], [0.824, 2.706, 16.362], [5.558, 4.219, 23.222], [4.403, 0.634, 19.485], [7.028, 7.719, 21.837], [4.301, 4.224, 19.51], [1.777, 0.717, 21.831], [9.556, 0.718, 21.644], [9.515, 2.468, 23.599], [6.702, 9.469, 23.651], [1.774, 4.221, 21.825], [2.891, 9.466, 22.115], [4.26, 9.47, 23.588], [9.679, 0.9, 19.495], [2.036, 9.299, 17.723], [0.311, 0.717, 23.226], [9.555, 4.221, 21.646], [5.553, 7.718, 23.223], [0.658, 0.264, 18.326], [0.312, 4.218, 23.226], [8.686, 9.468, 19.919], [0.309, 7.716, 23.229], [0.679, 7.966, 18.423], [1.458, 5.963, 23.649], [5.779, 9.517, 19.829], [1.458, 2.47, 23.642], [5.585, 2.458, 19.399], [3.129, 2.33, 19.942], [7.061, 2.438, 18.074], [2.894, 5.968, 22.117], [8.144, 9.469, 22.127], [4.261, 2.469, 23.587], [9.624, 4.29, 19.436], [6.702, 2.468, 23.646], [5.851, 7.811, 17.967], [5.689, 0.408, 17.707], [8.146, 2.468, 22.125], [9.623, 7.55, 19.571], [2.893, 2.47, 22.113], [8.238, 0.764, 18.068], [8.408, 2.509, 19.996], [9.556, 7.715, 21.645], [8.327, 7.682, 18.044], [1.774, 6.082, 18.42], [7.157, 9.373, 18.348], [4.303, 7.717, 21.635], [3.434, 0.366, 12.453], [3.357, 1.536, 14.575], [2.119, 9.154, 14.602], [3.403, 5.468, 14.813], [2.623, 4.208, 18.3], [4.673, 0.115, 15.492], [7.12, 5.364, 13.748], [9.036, 4.83, 15.1], [2.273, 0.392, 11.638], [2.359, 8.379, 13.424], [7.76, 5.338, 15.002], [7.684, 10.067, 15.122], [5.613, 10.484, 16.375], [3.109, 0.571, 17.892], [0.417, 4.489, 15.662], [0.129, 5.125, 17.555], [6.824, 9.694, 16.154], [6.263, 2.794, 16.276], [0.986, 0.268, 12.033], [4.522, 4.771, 15.181], [7.516, 0.81, 14.615]]}, "structure_after_r2SCAN": {"cell_angstrom": [10.5, 10.5, 29.0], "elements": "O O O O Si Si O Si Si Si Si O O Si O O O O Si O O O Si O O O Si Si O Si Si Si Si O O O O Si O O O Si O Si O O O O Si O O O O O O Si Si O Si O O O O O Si O O O O Si O O Hf O O O O O O O O O O O O O O Hf O Hf O Hf O O Hf O O O O O Hf Hf O Hf O O O O O Hf O Hf Hf Hf O Hf O Hf O Hf O O O O O O Hf Hf Hf O Hf O O O Hf Hf Hf O O O O Hf Hf O O Zr B B O O O O B O B B B O Zr O O O O O O", "tags": "111001101011111101001001001001000101011101111011100000110100111010100101112111121122211222112212121121212222222112221212121211122212112121121112111111111111111111111", "positions_angstrom": [[1.667, 3.699, 11.028], [10.266, 7.377, 13.278], [0.686, 4.928, 13.183], [1.158, 9.436, 7.427], [10.282, 9.322, 8.233], [7.491, 6.083, 12.338], [3.66, 2.385, 16.219], [3.871, 9.848, 6.741], [1.041, 3.444, 12.491], [7.702, 5.45, 6.692], [3.845, 0.208, 9.566], [3.89, 6.896, 11.098], [0.92, 6.206, 10.966], [8.986, 8.39, 13.28], [4.823, 8.431, 12.849], [10.057, 2.834, 12.368], [6.388, 6.367, 6.493], [2.459, 0.551, 10.314], [8.786, 3.986, 9.086], [4.925, 8.612, 6.571], [10.283, 4.504, 9.327], [4.45, 1.598, 9.062], [5.206, 7.167, 7.254], [7.523, 2.284, 12.593], [5.641, 7.363, 8.819], [8.546, 9.056, 5.653], [3.586, 7.369, 12.681], [4.771, 2.083, 7.549], [7.656, 3.997, 5.958], [1.178, 4.885, 10.012], [1.164, 9.407, 5.815], [3.706, 4.853, 8.149], [9.131, 0.048, 6.056], [4.758, 5.008, 9.393], [3.899, 6.18, 7.214], [8.162, 3.456, 10.456], [9.299, 10.493, 7.686], [8.725, 2.409, 11.558], [6.189, 0.077, 12.492], [3.503, 6.088, 13.63], [9.624, 7.906, 7.772], [10.12, 10.312, 11.142], [2.239, 5.23, 15.564], [6.532, 1.351, 13.438], [4.789, 9.8, 10.502], [0.422, 7.996, 5.407], [5.116, 2.023, 13.778], [6.416, 6.13, 11.135], [5.174, 6.413, 10.134], [3.931, 3.467, 7.317], [6.352, 2.299, 7.417], [4.395, 0.877, 6.506], [0.125, 0.099, 5.349], [2.744, 9.601, 5.556], [8.822, 9.158, 14.694], [4.924, 3.436, 16.077], [9.46, 7.758, 6.137], [9.192, 9.44, 12.098], [7.792, 2.586, 6.763], [8.871, 6.288, 5.917], [8.985, 5.744, 11.736], [9.218, 1.09, 10.75], [7.635, 7.573, 12.979], [8.246, 1.367, 5.774], [4.836, 9.856, 12.112], [8.867, 2.793, 7.975], [1.971, 2.732, 13.565], [2.251, 5.004, 8.848], [7.91, 5.144, 8.298], [10.46, 6.115, 12.288], [3.472, 9.816, 8.329], [10.493, 9.461, 9.82], [1.915, 1.873, 17.784], [0.414, 5.52, 19.612], [1.455, 9.085, 23.371], [2.018, -0.164, 14.538], [1.923, 8.305, 15.598], [7.177, 5.484, 15.86], [8.057, 3.81, 17.869], [6.698, 5.587, 23.374], [3.159, 9.07, 19.634], [5.179, 4.322, 17.442], [1.77, 7.335, 21.554], [9.513, 9.09, 23.321], [9.509, 5.594, 23.328], [3.207, 7.229, 17.722], [0.317, 2.274, 19.028], [5.55, 0.337, 22.942], [4.3, 3.844, 21.361], [8.142, 5.59, 21.852], [5.626, 5.548, 19.471], [4.546, 7.328, 19.255], [4.3, 0.337, 21.356], [7.025, 3.839, 21.558], [6.981, 5.672, 17.822], [7.024, 0.338, 21.558], [3.12, 5.671, 19.73], [4.256, 5.597, 23.319], [8.341, 5.6, 19.668], [0.885, 2.321, 16.147], [5.554, 3.839, 22.945], [4.418, 0.272, 19.213], [7.024, 7.339, 21.56], [4.306, 3.882, 19.249], [1.773, 0.337, 21.554], [9.552, 0.339, 21.368], [9.512, 2.088, 23.322], [6.699, 9.089, 23.374], [1.77, 3.841, 21.548], [2.888, 9.086, 21.838], [4.257, 9.09, 23.311], [9.669, 0.512, 19.234], [2.06, 8.942, 17.49], [0.307, 0.337, 22.949], [9.551, 3.841, 21.369], [5.549, 7.338, 22.946], [0.7, -0.09, 18.13], [0.308, 3.838, 22.949], [8.681, 9.092, 19.646], [0.305, 7.336, 22.952], [0.703, 7.604, 18.149], [1.454, 5.584, 23.372], [5.795, 9.164, 19.55], [1.454, 2.091, 23.365], [5.577, 2.127, 19.104], [3.132, 1.934, 19.682], [7.094, 2.051, 17.832], [2.89, 5.588, 21.84], [8.14, 9.089, 21.85], [4.257, 2.089, 23.31], [9.645, 3.931, 19.165], [6.698, 2.088, 23.369], [5.873, 7.439, 17.709], [5.708, 0.086, 17.444], [8.142, 2.088, 21.848], [9.653, 7.176, 19.294], [2.889, 2.09, 21.836], [8.275, 0.371, 17.763], [8.38, 2.105, 19.715], [9.552, 7.336, 21.368], [8.355, 7.317, 17.77], [1.807, 5.717, 18.083], [7.17, 8.99, 18.069], [4.299, 7.337, 21.358], [3.418, 0.241, 12.438], [3.306, 1.326, 14.474], [2.09, 8.969, 14.425], [3.373, 5.3, 14.76], [2.589, 3.828, 18.122], [4.655, -0.154, 15.239], [7.196, 5.059, 13.532], [9.054, 4.373, 14.892], [2.252, 0.302, 11.619], [2.338, 8.326, 13.174], [7.813, 4.963, 14.795], [7.725, 9.908, 15.006], [5.594, 10.162, 16.117], [3.14, 0.206, 17.618], [0.443, 4.095, 15.441], [0.104, 4.735, 17.304], [6.784, 9.355, 15.87], [6.3, 2.582, 16.079], [0.967, 0.178, 12.02], [4.475, 4.518, 14.968], [7.509, 0.668, 14.57]]}, "run_times": ["melt and quench of 2 cells with the learned potential PET-MAD, 64 runs (165 atoms): 2,003 to 8,393 s each on 4 vCPUs (AMD EPYC, Intel Xeon).", "r²SCAN relaxation, 128 runs (165 atoms): 113 to 844 s each on 16 vCPUs (AMD EPYC, Intel Xeon).", "HSE06 single point, 4 runs (165 atoms): 447 to 680 s each on 16 vCPUs (AMD EPYC, Intel Xeon)."]}